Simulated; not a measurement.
{"formula": "AgCuHgSiS4", "space_group": "I-4", "property": "quasiparticle band gap", "method": {"name": "G₀W₀ from r²SCAN with the DFT code's correction for the incomplete basis, without phonons or spin–orbit coupling, but for the values that name the coupling", "program": "The DFT code, with the basis correction from", "known_error": "In our tests on 40 compounds of Cu, G₀W₀ from r²SCAN with the basis correction and the self-energy's diagonal alone missed 26 measured band gaps by 0.3 eV on average (by 14% in the median) and by 0.8 at worst, and was too wide in 6 and too narrow in 20. It lay from 0.19 eV below to 0.78 eV above the 14 measured optical gaps, which excitons can lower, and differed from them by 7% in the median. Spin–orbit coupling was included in those tests."}, "notes": ["For the gap with spin–orbit coupling, each band edge is moved as the coupling moves it in r²SCAN."], "structure": {"cell": {"a": 5.574, "c": 10.657}, "sites": [["Ag", "2a", 0, 0, 0], ["Cu", "2b", 0, 0, 0.5], ["Hg", "2c", 0, 0.5, 0.25], ["Si", "2d", 0, 0.5, 0.75], ["S", "8g", 0.197, 0.2662, 0.6277]], "relaxed_in": "r²SCAN", "starting_structure": "a calculated one from the Open Quantum Materials Database"}, "values": {"band_gap_eV": 1.42, "gap_type": "direct", "valence_top_at": "Γ", "conduction_bottom_at": "Γ", "least_direct_gap_eV": 1.42, "numerical_error_eV": 0.25, "quasiparticle_weight_at_valence_top": 0.71, "quasiparticle_weight_at_conduction_bottom": 0.78, "gap_between_the_same_states_in_r²SCAN_eV": 0.62, "gap_between_the_same_states_with_bare_exchange_eV": 8.8, "band_gap_with_spin_orbit_eV": 1.4, "least_direct_gap_with_spin_orbit_eV": 1.4}, "ground_state": {"method": "r²SCAN", "program": "dft", "energy_above_hull_meV_per_atom": 7, "band_gap_eV": 0.62, "band_gap_with_spin_orbit_eV": 0.59, "magnetic_order": "none"}, "notes_on_the_results": {"notes": ["On 147 k-points, with the screening and the empty bands cut off at 100 eV, G₀W₀'s gap is an unconverged 1.04 eV between the final edge states. Extrapolating the mesh, from 75 and 147 points, changes that by +0.03 eV. The DFT code's own correction for the incomplete basis, taken from two further runs on that finer mesh, one without it and one with it and with the program's own choice of bands and screening cutoff, changes it by +0.35 eV. The numerical error is about ±0.25 eV, mostly from the basis. The basis's share of that error isn't measured for this crystal, but is taken as 40% of the correction, and at least 0.25 eV.", "The compact d levels of Ag and Cu converge very slowly with the basis in GW, so where they form a band edge, the gap rests on the DFT code's correction for that basis, and may be off by a few tenths of an eV.", "As is usual, this G₀W₀ takes only the self-energy's diagonal, and linearises the quasiparticle equation. The weights Z are from the runs without the basis correction.", "The DFT code gives the quasiparticle levels and their correction for the basis, and our own scripts extrapolate them in k-points and interpolate them onto a denser mesh of k-points."]}, "run_times": {"this_property": ["G₀W₀@r²SCAN quasiparticle energies with their ground state (8 atoms, 32 k-points, 419 bands, 100 eV screening cutoff): 42 s on 4 vCPUs (AMD EPYC).", "G₀W₀@r²SCAN quasiparticle energies with their ground state, 2 runs (8 atoms, 419 bands, 100 eV screening cutoff): 28 s (75 k-points) and 78 s (147 k-points) on 16 vCPUs (AMD EPYC).", "r²SCAN single point with band energies (8 atoms, 128 k-points, bands at 31 k-points): 15 s on 4 vCPUs (AMD EPYC).", "G₀W₀@r²SCAN quasiparticle energies without the basis correction, with their ground state (8 atoms, 147 k-points, 419 bands, 100 eV screening cutoff): 11 min on 4 vCPUs (Intel Xeon).", "G₀W₀@r²SCAN quasiparticle energies with the basis correction, with their ground state (8 atoms, 147 k-points, 260 bands, 100 eV screening cutoff): 9.4 min on 4 vCPUs (Intel Xeon).", "r²SCAN+SOC single point with band energies (8 atoms, 5×5×5 k-mesh, with a search for the band edges over many further k-points): 15 s on 16 vCPUs (AMD EPYC).", "Together these used 2.0 vCPU-hours."]}}